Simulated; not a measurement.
{"formula": "Ba2YF8", "space_group": "C2/m", "property": "band gap", "method": {"name": "HSE06, without phonons or spin–orbit coupling", "program": "The DFT code, with its own PAW data", "known_error": "We have no test on such magnets, and in our tests on 44 magnetic insulators of 3d metals HSE06 missed the measured gap by 0.7 eV on average."}, "notes": ["The remaining notes are on the crystal's structure and ground state.", "r²SCAN can give a metal moments that are too large, or that the real one lacks, and can choose the wrong order."], "caution": "The crystal's structure or ground state is in some doubt; see the notes after the results.", "structure": {"cell": {"a": 14.59, "b": 4.278, "c": 5.847, "beta": 113.98}, "sites": [["Ba", "4i", 0.3325, 0, 0.3206], ["Y", "2a", 0, 0, 0], ["F", "4i", 0.1089, 0, 0.3928], ["F", "4i", 0.1387, 0, 0.9333], ["F", "4i", 0.287, 0, 0.7319], ["F", "4i", 0.4942, 0, 0.2053]], "relaxed_in": "r²SCAN", "starting_structure": "a calculated one from the Alexandria database"}, "values": {"band_gap_eV": 0.12, "gap_type": null, "least_direct_gap_eV": null, "sizes_of_the_largest_moments_within_atomic_spheres_μB": {"F": 0.4}}, "ground_state": {"method": "r²SCAN", "program": "dft", "energy_above_hull_meV_per_atom": 94, "band_gap_eV": 0.0, "magnetic_order": "ferromagnetic", "kind_of_order_is_decided_in_this_method": false}, "notes_on_the_results": {"notes": ["By itself the majority spin has a gap of 9.61 eV, and the minority spin one of 0.12.", "The band edges were sought over the whole zone, but the least direct gap wasn't.", "HSE06's state is the lowest that the DFT code found in a search among other orbitals, spin states and valences, in the ground state's cell and magnetic order.", "It lies 0.8 meV per atom below the state that HSE06 reaches without a search, which has no gap.", "So the result hangs on a very small difference in energy.", "Its electrons have less symmetry than the structure, which wasn't relaxed in that state.", "A distortion would probably widen the gap.", "The search can miss a lower state, and doesn't try orders of the charges or orbitals that need a larger cell.", "The gap is from a k-mesh of 135 points, and changes by under 1% on one of 336.", "The remaining notes are on the crystal's structure and ground state.", "The magnetic order is undecided, since the lowest states are too close to rank with confidence.", "The ground state's Fermi level lies about 0.2 eV below a gap of about 8.0 eV, with 1 hole between them for every 11 atoms. The crystal's carriers and moments are those of holes in its anions' p bands. A functional without exact exchange spreads such holes too far, and so can a hybrid on the same symmetric structure. A real crystal would probably trap them, on single anions or in bonds between two, and not be a magnetic metal."]}, "run_times": {"this_property": ["HSE06 single point (11 atoms, 135 k-points, spin-polarised): 95 s on 16 vCPUs (Intel Xeon).", "HSE06 search for a lower state of the electrons (11 atoms, 135 k-points, spin-polarised): 25 min on 16 vCPUs (Intel Xeon).", "HSE06 single point with a search for the band edges (11 atoms, 135 k-points, spin-polarised): 3.1 min on 16 vCPUs (Intel Xeon).", "HSE06 single point with a search for the band edges, on a denser k-mesh (11 atoms, 336 k-points, spin-polarised): 5.1 min on 16 vCPUs (Intel Xeon).", "Together these used 9.3 vCPU-hours."]}}